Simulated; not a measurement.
{"formula": "RhF4", "space_group": "Fdd2", "property": "dielectric response", "method": {"name": "PBEsol+U (U = 3.5 eV on Rh) perturbation theory, at 0 K, in its magnetic order", "program": "dft", "known_error": "In our tests of PBEsol on magnetic insulators, nearly all with a U, the electronic permittivity was typically 17% above the measured one (17 crystals, whose mean errors ran from 5 to 40%), and the static one typically 15% off, mostly too high, and at worst by about 43% (19, many measured at room temperature), but no tested crystal had a moment on a 4d or 5d metal."}, "notes": ["The indices and the reflectance, at normal incidence, hold well below the gap and above the vibrations, and the polarisability is by Clausius and Mossotti's relation. A single permittivity is a mean over directions, and the single index and the reflectance follow from the mean electronic permittivity. The principal indices are listed lowest first, and the birefringence is their spread.", "Tensors have x along a and y in the plane of a and b, and a Born tensor is that of the atom at its site's listed position, with a row for each direction of the field. An element's sites are numbered in the structure's order.", "The listed frequencies are harmonic, at Γ and transverse, with each degenerate set given once. Stability away from Γ wasn't calculated.", "The static permittivity is for a cell that keeps its shape, so it leaves out any part from a piezoelectric strain.", "The remaining notes are on the crystal's structure and ground state.", "r²SCAN can choose the wrong magnetic order, or give one to a crystal that really has none."], "caution": "Some of these results are doubtful; see the notes after them.", "values": {"static_permittivity": 4.95, "electronic_permittivity": 3.63, "ionic_permittivity": 1.32, "refractive_index": 1.9, "principal_refractive_indices": [1.744, 1.978, 1.981], "birefringence": 0.237, "reflectance_below_the_gap": 0.097, "electronic_polarisability_Å3_per_formula_unit": 7.17, "static_permittivity_tensor": [[5.57, 0, 0], [0, 5.56, 0], [0, 0, 3.72]], "electronic_permittivity_tensor": [[3.91, 0, 0], [0, 3.92, 0], [0, 0, 3.04]], "born_charges_e": [{"site": "Rh", "mean": 3.37, "tensor": [[3.71, -0.14, 0], [0.65, 3.67, 0], [0, 0, 2.74]]}, {"site": "F1", "mean": -1.06, "tensor": [[-1.15, -1.04, -0.61], [-0.94, -1.31, -0.62], [-0.38, -0.38, -0.73]]}, {"site": "F2", "mean": -0.62, "tensor": [[-0.71, -0.28, 0.4], [-0.4, -0.52, 0.36], [0.28, 0.22, -0.64]]}], "infrared_active_frequencies_cm-1": [92, 115, 133, 142, 164, 203, 218, 222, 253, 267, 309, 366, 384, 415, 490, 503, 544, 676, 678, 680], "permittivity_that_each_adds": [0.02, 0.02, 0.0, 0.07, 0.01, 0.04, 0.0, 0.04, 0.01, 0.0, 0.0, 0.01, 0.04, 0.04, 0.39, 0.39, 0.06, 0.05, 0.07, 0.06], "other_optical_frequencies_cm-1": [174, 188, 228, 271, 382, 561, 668], "highest_polar_longitudinal_frequency_cm-1": 703}, "structure": {"cell": {"a": 9.084, "b": 9.532, "c": 5.805}, "sites": [["Rh", "8a", 0, 0, 0], ["F", "16b", 0.1205, 0.0836, 0.2537], ["F", "16b", 0.1204, 0.0841, 0.789]], "relaxed_in": "r²SCAN", "starting_structure": "a calculated one from the Open Quantum Materials Database"}, "ground_state": {"method": "r²SCAN", "program": "dft", "energy_above_hull_meV_per_atom": 0, "magnetic_order": "ferromagnetic"}, "notes_on_the_results": {"notes": ["In r²SCAN the gap is under 0.3 eV, so the crystal was relaxed again in PBEsol+U, with a U of 3.5 eV on Rh. These results are for that crystal, and the structure that is given is the one from which it began. The new cell is 2.4% larger, and its gap on the k-mesh is 0.61 eV.", "The k-mesh may be coarse for the vibrations. It wasn't refined further, since a small error in their forces would change the static permittivity by under 4%.", "The least direct gap is only 0.85 eV in PBEsol+U, whose gaps are usually too narrow, so the electronic permittivity and the figures that grow with it may be too large. In our tests r²SCAN's ε∞ was 7% above measurement in GaAs, but 29% in Cu₂O, whose band edge has d states.", "Of the 1.32 that the ions add to the mean permittivity, 0.39 comes from the vibration at 503 cm⁻¹ (kinetic energy 74% F and 26% Rh) and 0.39 from that at 490 cm⁻¹ (80% F and 20% Rh). The polar vibrations' mean frequency, weighted by what each adds and taken over inverse squares, is 355 cm⁻¹. That leaves out those under 142 cm⁻¹, which together add only 0.04.", "The lowest optical vibration's kinetic energy is 100% F, and the highest one's 84% F and 16% Rh.", "With so narrow a gap the electronic permittivity can be far off.", "The remaining notes are on the crystal's structure and ground state.", "Without a U, the gap in r²SCAN of a compound with moments on an open d shell can be several times too narrow.", "The ground state leaves out spin–orbit coupling, which is strong on Rh, and can change or remove the moments, and with them the order and any gap."]}, "run_times": {"this_property": ["PBEsol+U single point, 6 runs (10 atoms, spin-polarised): from 7 s (36 k-points, light settings) to 23 s (288 k-points) on 4 vCPUs (AMD EPYC), summing to 78 s.", "PBEsol+U search for the lowest filling of the orbitals, 2 runs (10 atoms, 3×3×3 k-mesh, spin-polarised, light settings): 5 to 43 s each on 4 vCPUs (AMD EPYC).", "PBEsol+U relaxation (10 atoms, 189 k-points, spin-polarised, 6 steps): 14 s on 16 vCPUs (AMD EPYC).", "PBEsol+U single point with band energies (10 atoms, 288 k-points, bands at 161 k-points, spin-polarised): 21 s on 16 vCPUs (AMD EPYC).", "PBEsol+U single point with band energies, 2 runs (10 atoms, 288 k-points, spin-polarised): 25 s (bands at 23 k-points) and 25 s (bands at 15 k-points) on 4 vCPUs (AMD EPYC).", "PBEsol+U DFPT Γ-point phonons, permittivity and Born charges with their ground state (10 atoms, 192 k-points, further k-points of its own for the field's response, spin-polarised): 47 s on 16 vCPUs (AMD EPYC).", "Together these used 34 vCPU-minutes."]}}